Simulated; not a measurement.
{"formula": "Pd4Pt3Zn", "space_group": "C2/m", "property": "plasma frequency and Fermi velocity", "method": {"name": "r²SCAN", "program": "The DFT code and BoltzTraP2 26.3.1", "known_error": "In our tests on 28 metals, its plasma frequencies missed the measured ones by 13% in the median and were mostly too high, most of all in the magnets Fe and FeSn, at 1.7 and 2.6 times the measured."}, "notes": ["BoltzTraP2 interpolated the bands from 11012 irreducible k-points. The sums over the Fermi surface are at 300 K, without spin–orbit coupling. The plasma frequency is Drude's, unscreened. All electrons are taken to have one mean free path λ, which isn't calculated. Correlations that make electrons heavier are left out.", "These are the figures of the magnetic order that is given, and can change much with that order."], "caution": "The crystal's structure or ground state is in some doubt; see the notes after the results.", "values": {"plasma_frequency_eV": 3.72, "rms_fermi_velocity_1e5_m_per_s": 2.44, "resistivity_times_mean_free_path_1e-16_ohm_m2": 10.7, "lowest_plasma_frequency_eV": 3.39, "highest_plasma_frequency_eV": 3.9, "resistivity_times_mean_free_path_along_best_axis_1e-16_ohm_m2": 9.7, "resistivity_times_mean_free_path_along_worst_axis_1e-16_ohm_m2": 12.6, "spin_polarisation_of_current_percent": 17}, "structure": {"cell": {"a": 8.691, "b": 3.913, "c": 7.866, "beta": 117.26}, "sites": [["Pd", "4i", 0.246, 0, 0.8693], ["Pd", "4i", 0.2534, 0, 0.3788], ["Pt", "2a", 0, 0, 0], ["Pt", "4i", 0.4995, 0, 0.7488], ["Zn", "2c", 0, 0, 0.5]], "relaxed_in": "r²SCAN", "starting_structure": "a calculated one from the Alexandria database"}, "ground_state": {"method": "r²SCAN", "program": "dft", "energy_above_hull_meV_per_atom": 32, "magnetic_order": "ferromagnetic", "kind_of_order_is_decided_in_this_method": false}, "notes_on_the_results": {"notes": ["The plasma frequency is 3.90 eV at 18° from c, 3.86 along b and 3.39 at 18° from the normal to the bc plane, with a root mean square of 3.72.", "The resistivity times λ is 9.70 × 10⁻¹⁶ Ω m² along b, 10.1 at 10° from c and 12.6 at 10° from the normal to the bc plane, with a harmonic mean of 10.7.", "The mean plasma frequency is 2.85 eV for the majority spin and 2.40 eV for the minority spin, which add in squares. In these sums the two spins have 0.46 and 0.87 states per eV and atom, with root-mean-square velocities of 3.17 and 1.94 × 10⁵ m/s. With one relaxation time, the current's spin polarisation is 17%, in favour of the majority spin.", "The remaining notes are on the crystal's structure and ground state.", "The magnetic order is undecided, since the lowest states are too close to rank with confidence. DFT often gives a metal weak moments that the real one lacks, so this one's may not be real.", "The moments vanish in a run with spin–orbit coupling, so the magnetic order that is given may exist only without it."]}, "run_times": {"this_property": ["r²SCAN single point with band energies, 36 runs (8 atoms, 810 k-points, spin-polarised): from 26 s (bands at 533 k-points) to 49 s (bands at 518 k-points) on 16 vCPUs (AMD EPYC), summing to 20 min.", "BoltzTraP2, band interpolation and Boltzmann transport, 3 runs (8 atoms): from 10 s (18 bands, 163 irreducible k-points) to 20 s (19 bands, 1,363 irreducible k-points) on 4 vCPUs (AMD EPYC), summing to 42 s.", "BoltzTraP2, band interpolation and Boltzmann transport, 2 runs (8 atoms, 19 bands): 46 s (3,727 irreducible k-points) and 6.0 min (11,012 irreducible k-points) on 32 vCPUs (AMD EPYC).", "Together these used 8.9 vCPU-hours."]}}